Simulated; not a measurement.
{"formula": "CaNbPd6", "space_group": "P4/mmm", "property": "plasma frequency and Fermi velocity", "method": {"name": "r²SCAN", "program": "The DFT code and BoltzTraP2 26.3.1", "known_error": "In our tests on 28 metals, its plasma frequencies missed the measured ones by 13% in the median and were mostly too high, most of all in the magnets Fe and FeSn, at 1.7 and 2.6 times the measured."}, "notes": ["BoltzTraP2 interpolated the bands from 369 irreducible k-points. The sums over the Fermi surface are at 300 K, without spin–orbit coupling. The plasma frequency is Drude's, unscreened. All electrons are taken to have one mean free path λ, which isn't calculated. Correlations that make electrons heavier are left out."], "structure": {"cell": {"a": 4.002, "c": 8.051}, "sites": [["Ca", "1a", 0, 0, 0], ["Nb", "1b", 0, 0, 0.5], ["Pd", "1c", 0.5, 0.5, 0], ["Pd", "1d", 0.5, 0.5, 0.5], ["Pd", "4i", 0, 0.5, 0.268]], "relaxed_in": "r²SCAN", "starting_structure": "a calculated one from the Alexandria database"}, "values": {"plasma_frequency_eV": 3.35, "rms_fermi_velocity_1e5_m_per_s": 5.85, "resistivity_times_mean_free_path_1e-16_ohm_m2": 27.2, "lowest_plasma_frequency_eV": 2.64, "highest_plasma_frequency_eV": 3.65, "resistivity_times_mean_free_path_along_best_axis_1e-16_ohm_m2": 22.0, "resistivity_times_mean_free_path_along_worst_axis_1e-16_ohm_m2": 51.9}, "ground_state": {"method": "r²SCAN", "program": "dft", "energy_above_hull_meV_per_atom": 0, "magnetic_order": "none"}, "notes_on_the_results": {"notes": ["The plasma frequency is 3.65 eV in the ab plane and 2.64 along c, with a root mean square of 3.35. On their own k-mesh, these sums have 0.20 states per eV and atom at the Fermi level.", "The resistivity times λ is 22.0 × 10⁻¹⁶ Ω m² in the ab plane and 51.9 along c, with a harmonic mean of 27.2."]}, "run_times": {"this_property": ["r²SCAN single point with band energies, 2 runs (8 atoms, 384 k-points): 20 s (bands at 65 k-points) and 23 s (bands at 160 k-points) on 4 vCPUs (AMD EPYC).", "r²SCAN single point with band energies, 3 runs (8 atoms, 384 k-points): from 10 s (bands at 369 k-points) to 15 s (bands at 320 k-points) on 16 vCPUs (AMD EPYC), summing to 36 s.", "BoltzTraP2, band interpolation and Boltzmann transport, 3 runs (8 atoms, 6 bands): from 5 s (65 irreducible k-points) to 5 s (369 irreducible k-points) on 4 vCPUs (AMD EPYC), summing to 15 s.", "Together these used 13 vCPU-minutes."]}}